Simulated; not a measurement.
{"film": "amorphous In–Ga–Zn oxide (In:Ga:Zn = 3:2:1)", "defect": "one H in an oxygen vacancy", "series": "Single H atoms in oxygen vacancies in amorphous In–Ga–Zn oxide (In:Ga:Zn = 3:2:1), from site to site", "method": "Plane-wave PAW DFT in our DFT code, at the one k-point (¼, ¼, ¼) and at the film's own fixed lattice. r²SCAN found the structures, with the middle of a smooth cutoff at 330 eV in the searches and then at 540 eV. HSE06, DD-PBE0 and HISS are single points at those structures, at 510 eV. DD-PBE0 has 1/ε∞ = 0.267 of exact exchange, by the film's calculated ε∞, and HISS is a double range-separated hybrid. An even number of electrons was relaxed without spin, and then tested for a lower magnetic state in r²SCAN, but in the hybrids only at saddles with a narrow gap. \"HSE06, relaxed\" is no single point, but has each structure converged again in HSE06. At each charge DFT relaxed starting structures about the site, and for a full shell that stayed there a learned potential proposed more. The lowest form at the site was taken, which needn't be the lowest in the cell. Where hops were searched, it then settled, step by step, into any lower minimum that it reaches with its electrons kept, either over less than 0.2 eV or, if that minimum is no hop away, by a way no higher than its lowest hop. Values are for the settled form unless they say otherwise. Only forms with the H on metal were searched, and a hydroxyl beside trapped electrons may lie lower. Further electrons count as the defect's if a metal within 4.2 Å of the H has a good share of them, so their trap may be a new bond beside it. Some starts at −1 moved metals or an O by 1 to 3 Å to make room for one, and how fast such a form arises is unknown. The learned potential followed up only the first round of those starts, and only where that gave a new or lower form. A formation energy has the Fermi level at the conduction edge, counts O from ½O₂ and H from ½H₂ at rest, and has Kumagai and Oba's correction for a charge's images. A level (q/q′) is the Fermi level at which those charges tie. Levels are counted from the same method's conduction edge in the perfect cell, with its atoms at rest, so a negative one is in the gap and a positive one in the band. That edge is at Γ, from a 2×2×2 mesh. Electrons that spread over more than a quarter of the atoms are the band's, and give no value. Atoms' shares and charges, lengths and harmonic wavenumbers are r²SCAN's. A free energy adds the ideal gas and three modes for each atom that comes or goes, and no other change in the film's vibrations or edges. To see whether the glass itself had relaxed, each full shell's form was undone, with any missing O put back in the best of up to 25 holes. A form one hop away wasn't, and may include such a gain. It's the end of one of the lowest few hops, and others may end lower. In, Ga and Zn count as bonded to O within 2.65, 2.35 and 2.5 Å, and to H within 2.45, 2.2 and 2.25. A bond to O is broken or made if it passes that by 0.15 Å on both sides. Coordinates are in Å from the O, the vacant site, the H or the middle of two H.", "film's_making": "The film is modelled by 8 cubic, periodic and stoichiometric cells of 174 atoms, with no surface and no hydrogen of their own. A learned potential cooled each from a melt, at 10 K/ps from 1,900 to 700 K, at no pressure. r²SCAN relaxed the cells to zero pressure, though a cube keeps a shear stress of about 1 GPa, and aged them: it put a vacancy (neutral, and +2) or a proton at each O, or a hydride beside each metal atom, relaxed, undid that and relaxed again, and kept any form that was over 0.04 eV lower with no O–O or metal–metal bond. A wider search can still find lower ones. A sputtered or ALD film isn't made so, and its structure may differ.", "known_errors": "At 34 sites r²SCAN's search was repeated with twice the effort and another seed. Of their 60 forms, 49 kept their energy within 0.05 eV. Seven came out lower, by up to 0.4 eV (about 30% of r²SCAN's gap), and four higher, by up to 0.75. Forms in five compositions were relaxed again in cells eight times as large, in r²SCAN at the lower cutoff and with no new search. Some bare vacancies then gave their electrons to the band, and fell by 0.4 to 1.5 eV (30% of r²SCAN's gap or more), so the small cell can hold forms that a film wouldn't. They were all three neutral ones whose filled level lay within 0.3 eV of the conduction edge, three of 13 from there to 0.7, and seven of nine at +1 within 0.6, but none of 13 deeper forms. With electrons kept at the defect, 39 levels moved by 0.05 eV (root mean square; 4% of that gap), and 81 formation energies by 0.06, but 20 others, in which more than five atoms move over 0.5 Å, by 0.18 (15%). At the same structures, 16 r²SCAN levels differed in VASP by 0.04 eV, and 40 formation energies by 0.07 (root mean squares; 3 and 5% of the gap). From each method's conduction edge, 29 levels lay on average 0.57 eV higher in r²SCAN than in the RPA with G₀W₀'s edge, and 0.40 higher in HSE06 (19 and 14% of G₀W₀'s gap). DD-PBE0's and HISS's differed from the RPA's by 2 and 5% of it (root mean squares), though their gaps are 17% wider. Those tests were made before starts that rearrange the film were added at −1. With about twice the starts, that form's energy then stayed within 0.05 eV at 11 of 16 sites, fell at two, by up to 0.7 eV (about half of r²SCAN's gap), and rose at three, by up to 0.5. In cells eight times as large, 20 forms with two electrons trapped beside one H were relaxed again too. Five of the nine whose filled level lay over r²SCAN's conduction edge or within 0.3 eV of it gave them to the band, but none of 11 deeper ones. With their electrons kept, their levels moved by 0.05 eV (root mean square; 3% of r²SCAN's gap). ", "lab_check": "We found no measured thermodynamic level or formation energy of this defect in an amorphous film, so those and their trends with composition are unchecked. In crystalline ZnO, r²SCAN makes H on an O site a shallow donor, as is observed. Five of hydrogen's harmonic wavenumbers in crystalline ZnO and In₂O₃ were 5.3% from measured ones in r²SCAN (root mean square, with the stretches' anharmonicity taken out), which just misses our bar of 5%. This defect's two were 8% low and 5% high. HSE06's gap of amorphous InGaZnO₄ is 21% under measured ones, and DD-PBE0's and HISS's are 8 to 9% over.", "cell": {"atoms": "In36 Ga24 Zn12 O102", "side_Å": 13.09, "film's_density_g/cm³": 6.15}, "site": "cell 6, site 150 (InGaZn), an O that was chosen at random, apart from its cell's others", "that_O_in_the_perfect_film": {"its_metals_(and_how_many_O_each_has)": "Ga at 1.82 Å (4 O), Zn at 1.88 Å (4 O), In at 2.14 Å (5 O)", "Bader_charge_e": -1.28, "electron's_potential_energy_over_the_mean_at_O_eV": 0.2, "atoms_within_3.5_Å_xyz": "O 0.00 0.00 0.00; Ga -0.76 0.91 -1.38; Zn 1.50 -1.12 -0.21; In 0.76 1.27 1.54; O 2.35 -0.16 1.48; O 0.65 2.70 0.07; O -1.81 -0.40 -2.17; O -1.78 -2.24 0.03; O 0.54 1.57 -2.51; O -2.83 0.78 0.97; O -0.69 0.59 2.98; Ga -2.89 -1.06 0.93; O -1.93 2.38 -1.28; O 1.69 -3.02 0.01"}, "cell's_gap_eV": {"r²SCAN": 1.32, "HSE06": 2.42, "DD-PBE0": 3.28, "HISS": 3.38, "HSE06, relaxed": 2.48}, "calculated_static_permittivity_in_the_correction": 14.0, "charges": [{"charge": "+1", "starting_structures": "28", "hydrogen_is": "H on metal", "hydrogen": [{"nearest_O_Å": 2.502, "its_metals": "Zn at 1.64 Å (3 O), Ga at 1.72 Å (4 O)", "Bader_charge_e": -0.45}], "from_the_chosen_site_Å": 0.49, "film's_change": {"furthest_move": "O by 0.53 Å", "move_over_0.5_Å": "1 O", "bonds_made": "1 Ga–O"}, "atoms_within_3.5_Å_xyz": "H 0.00 0.00 0.00; Zn 1.36 -0.90 0.14; Ga -0.78 1.22 -0.93; O -1.86 -0.13 -1.67; O 0.30 2.51 0.35; O -1.74 -1.92 0.51; O 2.06 0.04 1.79; In 0.72 1.60 2.12; O 0.46 1.82 -2.15; Ga -1.78 -1.98 -1.65; O -0.01 -2.44 -2.02; O 1.58 -2.80 0.46; O 3.15 -0.57 -0.61; O -2.81 1.00 1.39; Ga -2.96 -0.84 1.39; O -2.07 2.61 -0.90", "H's_wavenumbers_cm⁻¹": [1701, 816, 729], "formation_energy_eV": {"r²SCAN": 2.82, "HSE06": 2.87, "DD-PBE0": 3.26, "HISS": 3.54, "HSE06, relaxed": 2.93}, "of_which_the_images'_correction_in_r²SCAN_eV": 0.09, "to_add_for_a_free_energy_eV": {"for its O, against 0.2 bar of O₂": {"100 °C": -0.4}, "for its H, against 0.05 bar of H₂": {"100 °C": 0.32}, "note": "Those two gases can't be in equilibrium together. In H₂, water sets a far lower potential for O, which wasn't calculated."}}, {"charge": "0", "starting_structures": "13, of which 8 gave electrons to the conduction band", "hydrogen_is": "H on metal", "hydrogen": [{"nearest_O_Å": 2.603, "its_metals": "Ga at 1.64 Å (3 O), Zn at 1.80 Å (4 O)", "Bader_charge_e": -0.44}], "trapped_electrons": {"of_the_highest_filled_level": "In with 4 O has 19% (and gains 0.34 e), In with 4 O has 18% (and gains 0.34 e)", "closest_of_those_metals": "In–In at 3.17 Å, against 3.40 in the perfect film"}, "from_the_chosen_site_Å": 0.45, "film's_change": {"furthest_move": "O by 1.92 Å", "move_over_0.5_Å": "4 O", "bonds_broken": "3 In–O, 1 Ga–O and 1 Zn–O", "bonds_made": "2 In–O and 1 Zn–O"}, "trapped_electrons'_Kohn–Sham_level_eV": {"r²SCAN": -0.49, "HSE06": -1.06, "DD-PBE0": -1.84, "HISS": -1.63, "HSE06, relaxed": -1.02}, "formation_energy_eV": {"r²SCAN": 5.04, "HSE06": 4.89, "DD-PBE0": 4.92, "HISS": 5.25, "HSE06, relaxed": 4.89}}, {"charge": "−1", "starting_structures": "109, of which 59 gave electrons to the conduction band, 2 went to another place or bonding and 3 trapped their charge elsewhere in the film", "hydrogen_is": "H on metal", "hydrogen": [{"nearest_O_Å": 2.509, "its_metals": "Zn at 1.67 Å (3 O), Ga at 1.67 Å (4 O)", "Bader_charge_e": -0.46}], "trapped_electrons": {"of_the_highest_filled_level": "In with 4 O has 17% (and gains 0.50 e), In with 4 O has 17% (and gains 0.51 e)", "closest_of_those_metals": "In–In at 2.82 Å, against 3.29 in the perfect film"}, "from_the_chosen_site_Å": 0.52, "film's_change": {"furthest_move": "O by 0.87 Å", "move_over_0.5_Å": "4 O and 1 In", "bonds_broken": "2 In–O", "bonds_made": "2 Ga–O and 1 Zn–O"}, "atoms_within_3.5_Å_xyz": "H 0.00 0.00 0.00; Zn 1.39 -0.87 0.28; Ga -0.73 1.19 -0.92; O -1.75 -0.14 -1.80; O 0.37 2.49 0.40; O -1.79 -1.83 0.63; O 2.07 0.15 1.88; In 0.58 1.59 2.22; O 0.48 1.87 -2.14; Ga -1.69 -1.94 -1.37; O 1.15 -2.52 1.18; O -0.01 -2.57 -1.88; O 3.15 -0.64 -0.59; O -2.07 2.50 -0.81; O -2.86 0.99 1.54", "H's_wavenumbers_cm⁻¹": [1760, 853, 666], "trapped_electrons'_Kohn–Sham_level_eV": {"r²SCAN": -0.05, "HSE06": -0.55, "DD-PBE0": -1.3, "HISS": -0.97, "HSE06, relaxed": -0.78}, "formation_energy_eV": {"r²SCAN": 4.33, "HSE06": 3.99, "DD-PBE0": 3.69, "HISS": 4.2, "HSE06, relaxed": 3.95}, "of_which_the_images'_correction_in_r²SCAN_eV": 0.05, "to_add_for_a_free_energy_eV": {"for its O, against 0.2 bar of O₂": {"100 °C": -0.4}, "for its H, against 0.05 bar of H₂": {"100 °C": 0.32}, "note": "Those two gases can't be in equilibrium together. In H₂, water sets a far lower potential for O, which wasn't calculated."}}], "level_(+1/−1)_from_the_conduction_edge_eV": {"r²SCAN": 0.76, "HSE06": 0.56, "DD-PBE0": 0.21, "HISS": 0.33, "HSE06, relaxed": 0.51}, "stable_charge_at_the_conduction_edge,_before_any_hop": {"r²SCAN": "+1", "HSE06": "+1", "DD-PBE0": "+1", "HISS": "+1", "HSE06, relaxed": "+1"}, "those_methods_agree_on_it": true, "formation_energy_of_this_site's_vacancy_with_no_H,_before_any_settling_elsewhere,_by_charge_eV": {"+2": {"r²SCAN": 3.33, "HSE06": 3.52, "DD-PBE0": 4.3, "HISS": 4.68, "HSE06, relaxed": 3.62}, "0": {"r²SCAN": 3.74, "HSE06": 3.56, "DD-PBE0": 3.6, "HISS": 4.04, "HSE06, relaxed": 3.57}}, "energy_of_filling_it_from_H₂,_for_each_H,_with_electrons_at_the_conduction_edge_eV": {"from charge 0 to +1": {"r²SCAN": -0.92, "HSE06": -0.69, "DD-PBE0": -0.34, "HISS": -0.5, "HSE06, relaxed": -0.64}, "from charge +2 to +1": {"r²SCAN": -0.51, "HSE06": -0.65, "DD-PBE0": -1.04, "HISS": -1.14, "HSE06, relaxed": -0.69}}, "notes": ["At charge 0, in r²SCAN, the highest filled level lies over the conduction edge or within 0.6 eV of it, so in a larger cell the band may take its electrons.", "At charge 0, the program warns of unconfirmed_state in HSE06, DD-PBE0, HISS and relaxed HSE06.", "At charge 0, the form given is a separate and much higher structure, and not the lowest charge's form with one electron fewer, so no level is taken from it.", "At charge −1, in r²SCAN, the highest filled level lies over the conduction edge or within 0.3 eV of it, so in a larger cell the band may take its electrons."], "note_on_the_runs": "A run of rough relaxations has up to four, with the time of all and the steps of the longest.", "run_times": ["rough r²SCAN relaxations of a search, in our DFT code, 13 runs (174 atoms): 59 to 448 s each on 8 vCPUs (AMD EPYC).", "relaxations with a learned potential, and not DFT, 2 runs (174 atoms): 7 to 9 s each on one shared H100.", "rough r²SCAN relaxations of a search, in our DFT code, 61 runs (174 atoms): 126 to 2,795 s each on 4 vCPUs (AMD EPYC, AMD EPYC 9755, Intel Xeon).", "r²SCAN relaxation and single point, in our DFT code, 5 runs (174 atoms): 205 to 550 s each on 8 vCPUs (AMD EPYC, AMD EPYC 9755, Intel Xeon).", "single points in HSE06, DD-PBE0, HISS, with the search for lower states, in our DFT code, 3 runs (174 atoms): 42 to 187 s each on one H100.", "HSE06 relaxation and single point, in our DFT code, 3 runs (174 atoms): 24 to 77 s each on one H100.", "single points in HSE06, DD-PBE0, HISS, with the search for lower states, in our DFT code, 2 runs (174 atoms): 38 to 39 s each on one H200.", "HSE06 relaxation and single point, in our DFT code, 2 runs (174 atoms): 22 to 23 s each on one H200.", "r²SCAN force constants by finite differences, in our DFT code, 3 runs (174 atoms): 167 to 327 s each on 8 vCPUs (AMD EPYC, AMD EPYC 9755).", "the molecule O₂ in each method, in our DFT code (2 atoms): 291 s on 8 vCPUs (AMD EPYC).", "the molecule H₂ in each method, in our DFT code (2 atoms): 179 s on 8 vCPUs (AMD EPYC).", "single points in r²SCAN, HSE06, DD-PBE0, HISS, with the search for lower states, in our DFT code (174 atoms): 124 s on one H200.", "single points in HSE06, with the search for lower states, in our DFT code (174 atoms): 36 s on one H200."]}